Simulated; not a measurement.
{"formula": "AgPdF3", "space_group": "P2_1/m", "property": "infrared spectrum", "method": {"name": "r²SCAN, from the harmonic vibrations at Γ and the Born charges", "program": "dft", "known_error": "In our tests of r²SCAN on 200 measured infrared and Raman lines of 41 crystals, half of the frequencies were within 1.6% and nine in ten within 7%, soft ones worst, but no intensity was compared with a measurement."}, "notes": ["By symmetry, the optical modes are 7Ag + 5Bg, seen in Raman spectra alone; and 7Au + 8Bu, seen in infrared spectra alone.", "Only a few kinds of bond are examined in naming a mode's motion, so it may also stretch others.", "The lines are at their harmonic, transverse frequencies. Stability away from Γ wasn't calculated. Intensities are areas, averaged over directions and for a mole of the formula as it's written. A relative one has the largest as 100, and is null where symmetry forbids the line. Brackets give the direction of the field that is absorbed. Only the main shares of the kinetic energy are given.", "The remaining notes are on the crystal's structure and ground state.", "r²SCAN puts Cu's and Ag's filled d levels too high, so such a compound's gap is typically 1 to 2 eV too narrow, and can close."], "values": {"infrared_active_lines": 15, "strongest_line_cm-1": 513, "its_intensity_km_per_mol": 492, "total_intensity_km_per_mol": 859, "highest_polar_longitudinal_frequency_cm-1": 579, "lines": [{"frequency_cm-1": 46, "symmetry": "Ag", "relative_intensity": null, "raman_active": true, "kinetic_energy": "Ag 80%, F 20%"}, {"frequency_cm-1": 83, "symmetry": "Ag", "relative_intensity": null, "raman_active": true, "kinetic_energy": "Ag 99%"}, {"frequency_cm-1": 92, "symmetry": "Bu (⊥ b)", "relative_intensity": 6, "raman_active": false, "kinetic_energy": "Ag 59%, Pd 22%, F 19%"}, {"frequency_cm-1": 105, "symmetry": "Au (∥ b)", "relative_intensity": 0, "raman_active": false, "kinetic_energy": "Pd 58%, F 41%"}, {"frequency_cm-1": 108, "symmetry": "Bg", "relative_intensity": null, "raman_active": true, "kinetic_energy": "F 92%"}, {"frequency_cm-1": 108, "symmetry": "Ag", "relative_intensity": null, "raman_active": true, "kinetic_energy": "F 94%"}, {"frequency_cm-1": 114, "symmetry": "Au (∥ b)", "relative_intensity": 3, "raman_active": false, "kinetic_energy": "Pd 45%, Ag 37%, F 18%"}, {"frequency_cm-1": 121, "symmetry": "Au (∥ b)", "relative_intensity": 0, "raman_active": false, "kinetic_energy": "Pd 61%, F 23%, Ag 16%"}, {"frequency_cm-1": 121, "symmetry": "Bu (⊥ b)", "relative_intensity": 6, "raman_active": false, "kinetic_energy": "Ag 58%, Pd 23%, F 19%"}, {"frequency_cm-1": 127, "symmetry": "Bg", "relative_intensity": null, "raman_active": true, "kinetic_energy": "Ag 88%"}, {"frequency_cm-1": 152, "symmetry": "Ag", "relative_intensity": null, "raman_active": true, "kinetic_energy": "F 89%"}, {"frequency_cm-1": 177, "symmetry": "Bu (⊥ b)", "relative_intensity": 0, "raman_active": false, "kinetic_energy": "Pd 54%, F 45%"}, {"frequency_cm-1": 188, "symmetry": "Bg", "relative_intensity": null, "raman_active": true, "kinetic_energy": "F 96%"}, {"frequency_cm-1": 193, "symmetry": "Au (∥ b)", "relative_intensity": 0, "raman_active": false, "kinetic_energy": "F 58%, Pd 41%"}, {"frequency_cm-1": 202, "symmetry": "Bu (⊥ b)", "relative_intensity": 3, "raman_active": false, "kinetic_energy": "F 50%, Pd 49%"}, {"frequency_cm-1": 254, "symmetry": "Bu (⊥ b)", "relative_intensity": 0, "raman_active": false, "kinetic_energy": "F 89%"}, {"frequency_cm-1": 260, "symmetry": "Ag", "relative_intensity": null, "raman_active": true, "kinetic_energy": "F 97%"}, {"frequency_cm-1": 265, "symmetry": "Au (∥ b)", "relative_intensity": 5, "raman_active": false, "kinetic_energy": "F 87%"}, {"frequency_cm-1": 290, "symmetry": "Bu (⊥ b)", "relative_intensity": 3, "raman_active": false, "kinetic_energy": "F 93%"}, {"frequency_cm-1": 333, "symmetry": "Ag", "relative_intensity": null, "raman_active": true, "kinetic_energy": "F 100%"}, {"frequency_cm-1": 448, "symmetry": "Bg", "relative_intensity": null, "raman_active": true, "kinetic_energy": "F 100%", "motion": "stretches Pd–F"}, {"frequency_cm-1": 458, "symmetry": "Bu (⊥ b)", "relative_intensity": 7, "raman_active": false, "kinetic_energy": "F 71%, Pd 29%", "motion": "stretches Pd–F"}, {"frequency_cm-1": 489, "symmetry": "Bg", "relative_intensity": null, "raman_active": true, "kinetic_energy": "F 100%", "motion": "stretches Pd–F"}, {"frequency_cm-1": 494, "symmetry": "Ag", "relative_intensity": null, "raman_active": true, "kinetic_energy": "F 100%", "motion": "stretches Pd–F"}, {"frequency_cm-1": 500, "symmetry": "Au (∥ b)", "relative_intensity": 7, "raman_active": false, "kinetic_energy": "F 74%, Pd 26%", "motion": "stretches Pd–F"}, {"frequency_cm-1": 506, "symmetry": "Au (∥ b)", "relative_intensity": 33, "raman_active": false, "kinetic_energy": "F 78%, Pd 22%", "motion": "stretches Pd–F"}, {"frequency_cm-1": 513, "symmetry": "Bu (⊥ b)", "relative_intensity": 100, "raman_active": false, "kinetic_energy": "F 72%, Pd 28%", "motion": "stretches Pd–F"}]}, "structure": {"cell": {"a": 4.33, "b": 6.733, "c": 4.87, "beta": 96.83}, "sites": [["Ag", "2e", 0.3366, 0.25, 0.413], ["Pd", "2a", 0, 0, 0], ["F", "2e", 0.8316, 0.25, 0.8203], ["F", "4f", 0.2878, 0.5182, 0.7202]], "relaxed_in": "r²SCAN", "starting_structure": "a calculated one from the Alexandria database"}, "ground_state": {"method": "r²SCAN", "program": "dft", "energy_above_hull_meV_per_atom": 7, "magnetic_order": "none"}, "notes_on_the_results": {"notes": ["The Born charges, as means over directions and each element's atoms, are 1.41 for Ag, 1.63 for Pd and −1.01 for F. A line's dipole needn't follow from the mean Born charges, since their principal values run from −0.06 to 2.88 for Pd and from −2.04 to −0.26 for F."]}, "run_times": {"this_property": ["r²SCAN DFPT Γ-point phonons, permittivity and Born charges with their ground state (10 atoms, 252 k-points, further k-points of its own for the field's response): 98 s on 16 vCPUs (Intel Xeon)."]}}